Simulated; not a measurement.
{"formula": "Y2FeAl8", "space_group": "P4/mmm", "property": "magnetocrystalline anisotropy and orbital moments", "method": {"name": "r²SCAN with spin–orbit coupling, in the projected form, by second variation, summed by tetrahedra", "program": "dft", "known_error": "On 20 ferromagnetic metals in our tests, given their measured structures and orders, it had the measured easy direction for 16 and the anisotropy constant within a factor of two for 10, but another order can reverse its sign. r²SCAN has no unique form for spins that can tilt. On 60 random magnets with small cells, in the DFT code but with smearing, older PAW data and coarser k-meshes, the spin–orbit part in its multicollinear form, which we trust less, differed from the projected form's by a median of 21%, and had the other sign for 6. In the projected form, second variation came within 10% of self-consistent runs for 56 of the 58 of those that had both."}, "notes": ["In the calculated order, spins are opposed in all of the Fe–Fe pairs at 4.22 Å and in none at 5.97 Å. The real crystal's pattern can be another.", "The anisotropy is for 0 K, and includes the dipolar energy. We haven't tested the orbital moments against measurements.", "The remaining notes are on the crystal's structure and ground state.", "r²SCAN puts the magnetic metals Cr, Fe and Co too low in energy beside many of their compounds, so one that has been made can seem unstable, most of all where that element is among its competing phases.", "r²SCAN can give a metal moments that are too large, or that the real one lacks, and can choose the wrong order."], "structure": {"cell": {"a": 4.221, "c": 11.155}, "sites": [["Y", "2g", 0, 0, 0.3077], ["Fe", "1a", 0, 0, 0], ["Al", "2e", 0, 0.5, 0.5], ["Al", "2h", 0.5, 0.5, 0.308], ["Al", "4i", 0, 0.5, 0.1165]], "relaxed_in": "r²SCAN", "starting_structure": "a calculated one from the Alexandria database"}, "values": {"anisotropy_constant_MJ_per_m3": -0.14, "anisotropy_energy_meV_per_magnetic_atom": -0.18, "easy_plane_at_right_angles_to": "c", "direction_is_clear_of_the_k_point_error": true, "orbital_moments_μB": {"spins along c": {"Fe": 0.038}, "spins along a": {"Fe": 0.054}}}, "ground_state": {"method": "r²SCAN", "program": "dft", "energy_above_hull_meV_per_atom": 36, "magnetic_order": "antiferromagnetic"}, "notes_on_the_results": {"notes": ["Spin–orbit coupling is added to the collinear state by second variation. In r²SCAN the spin moments within atomic spheres are Fe ±1.67 μB.", "The spins lie in the plane at right angles to c. Along c they cost 0.177 meV per magnetic atom more, so K = −0.143 MJ/m³, to within about 0.004 from the k-points and how they are summed.", "In meV per magnetic atom, the energy along a less that along c is made of −0.175 from spin–orbit coupling in second variation with smearing, −0.007 from removing the smearing and +0.004 from the dipolar fields between the atoms (without a sample's shape). Half the change in each element's spin–orbit energy is Y −0.050, Fe −0.114, Al −0.009. That splits what two elements cause together equally between them, and would add up to the first part if second order were exact.", "Orbital moments are means over a site's atoms, projected on orthogonalised (Löwdin) atomic orbitals, in second variation, and positive where parallel to the atom's spin.", "The dipolar part is summed over the spin density of the run without spin–orbit coupling. It leaves out each atom's field on itself, taking an atom to be all the points that lie nearest to it. With touching spheres as the atoms, it would be +0.005 meV per magnetic atom, in place of +0.004.", "In its projected form, r²SCAN sees the spin density only along the direction that is being tested, so a tilt of the spins away from that direction has no exchange field.", "The finest k-mesh has 1,176 points. The directions' energies are summed on it by tetrahedra, which have no smearing but converge more slowly with the k-mesh. The density, the spin and orbital moments and the elements' shares have a Gaussian smearing of 0.1 eV. The PAW data and the cutoff, of 561 eV, are the defaults of the DFT code."]}, "run_times": {"this_property": ["r²SCAN single point (22 atoms, 147 k-points, spin-polarised): 35 s on 4 vCPUs (Intel Xeon).", "NumPy and SciPy, dipolar sum over the spin density: 16 s on 4 vCPUs (Intel Xeon).", "r²SCAN single point with force-theorem magnetic anisotropy, continued from the converged state (22 atoms, 147 k-points, 1,176-point k-mesh for the non-self-consistent bands, spin-polarised): 5.7 min on 4 vCPUs (Intel Xeon).", "Together these used 26 vCPU-minutes."]}}